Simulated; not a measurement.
{"title": "SiH₂Cl₂(g) + H* → SiH₂Cl* + HCl(g), at a surface N adatom on H-covered GaN(0001)-2×2 with N adatoms", "sort": "exchange with a surface group", "process": "epitaxy on GaN from the vapour, or its doping, pretreatment or contamination", "equation": "SiH₂Cl₂(g) + H* → SiH₂Cl* + HCl(g)", "surface": "H-covered GaN(0001)-2×2 with N adatoms: the face that ends in Ga, with one adatom over a hollow and one rest atom in each 2×2 unit. Each dangling bond bears H. The site is a surface N atom. In the equation, * marks a group on the surface.", "molecules": ["dichlorosilane"], "series": [{"series": "exchange with a surface group, as the reaction changes (crystal: GaN; face: (0001)-2×2 with N adatoms; cover of the other sites: H; at a surface N adatom)", "what_changes": "the reaction", "here": "SiH₂Cl₂(g) + H* → SiH₂Cl* + HCl(g)"}, {"series": "exchange with a surface group, as the face changes (reaction: SiH₂Cl₂(g) + H* → SiH₂Cl* + HCl(g); crystal: GaN; cover of the other sites: H)", "what_changes": "the face", "here": "(0001)-2×2 with N adatoms, at a surface N adatom"}, {"series": "exchange with a surface group, as the crystal changes (reaction: SiH₂Cl₂(g) + H* → SiH₂Cl* + HCl(g); face: (0001)-2×2 with N adatoms; cover of the other sites: H; at a surface N adatom)", "what_changes": "the crystal", "here": "GaN"}], "method": {"slab": "The slab has 8 atomic layers, and was built at the bulk's r²SCAN+rVV10 lattice constants. Its lowest two layers are held, as is the underside's ending of H on three dangling bonds in four and BF₃ on the fourth. The top's reconstruction and cover were chosen, and weren't tested against others. For this record DFT relaxed all but the 45 held atoms of the slab's 126 (Ga₄₈B₃N₅₁H₁₅F₉), in a periodic cell of 11.01 by 11.01 Å at 120° (1.05 nm²) that is 27.5 Å high.", "dft": "Plane-wave PAW DFT in our DFT code, with a cutoff of 570 eV (around which the plane waves fade out), a 2×2 mesh of k-points shifted from Γ by 0.5 and 0.5 of a step, Gaussian smearing of 0.02 eV and a dipole correction. Each gas is one molecule in a box, at the same cutoff. Structures were converged on r²SCAN+rVV10's own forces, to 0.03 eV/Å unless a doubt says otherwise, by our optimiser, in which a learned potential only chooses the next point. Each energy is then a single point with a search for lower electronic states, magnetic ones included. The values in HSE06-D3(BJ), rev-vdW-DF2, RPBE and ωB97M-V are such single points on r²SCAN+rVV10's structures, and not those methods' own minima or saddles. RPBE has no dispersion term, so can put a state that dispersion binds, as it does a large adsorbed molecule, far too high.", "search": "Paths were searched with the potential PET-MAD (PET-MAD-S 1.6, learned from r²SCAN without spin), with D3(BJ) added. From 2 choices of reacting atoms it relaxed 112 poses with the bonds half made, tried to climb from 16 of them to saddles, and drove the bonds from 10 other starts, and found 7 paths, repeats included. The choices were of these sorts: the molecule's Cl atom bonds to the surface group's H atom, and the rest of the molecule stays on the surface; the molecule's Si atom gives one of its own H atoms to the leaving group, and takes the surface's. 3 of the lowest paths were then tried in DFT. The record gives one that runs downhill from the gas if there is one, and otherwise the lowest, preferring those without side reactions. Each saddle has a negative curvature in DFT, and was followed down on both sides. A lower path, or another reaction altogether, may exist. Any barrier between the gas and the path's start wasn't searched for in DFT.", "zero_point_terms": "They are harmonic, from the vibrations of 10 atoms at and around the reacting bonds, with all the others held. Each is for r²SCAN+rVV10's own states, and needn't suit a method whose value is between others.", "warnings": "The optimiser's points go through the program's interface for dynamics, which can warn of a trajectory's energy whenever the search jumps to an unrelated structure. A real change of electronic state at a given structure shows against its single point, and is then listed as a doubt."}, "known_errors": ["This sort of step hasn't been checked against measurements. Where 17 of our saddles' energies from the gas were set against experiments, mostly for small molecules on silicon and metals, r²SCAN+rVV10 was off by 0.38 eV on average (70% of their mean size), and too low in 16. On the same structures the error was 0.30 eV (55%) in rev-vdW-DF2, 0.28 eV (51%) in RPBE.", "In 94 random steps of this kind, a second search with two to four times the tries found a path more than 0.1 eV lower, or one with no barrier, in 6, where barriers averaged 1.0 eV. Six slower ones hadn't ended, and neither search can find a mechanism that wasn't among its routes.", "On our structures, mostly of non-metals, VASP's single points repeated 133 of r²SCAN+rVV10's barriers to 0.008 eV on average (1% of their mean size), and 159 reaction energies to 0.012 eV (1%). A finer k-mesh moved such values by under 0.01 eV on average (under 1%), and by 0.17 eV at most.", "Energies are electronic ones, extrapolated to no smearing, with no zero-point, thermal or entropy terms and no spin–orbit coupling. They hold for this slab and coverage, and the slab's size wasn't varied for this case."], "doubts": ["Some of these results are doubtful; see the notes after them."], "reacting_bonds": {"site_and_mechanism": "the molecule's Cl atom bonds to the surface group's H atom, and the rest of the molecule stays on the surface", "bonds_to_form": ["Cl128–H125"], "bonds_to_break": ["Si127–Cl128", "N119–H125"], "pairs_that_the_search_drew_together": ["Si127–N119"]}, "outcome": "One saddle was found on the path. The path's largest rise is from the path's start to the products apart.", "values": [{"quantity": "barrier, for a later part of the step", "definition": "The energy of the saddle less that of the path's start.", "eV": {"r²SCAN+rVV10": 2.48, "HSE06-D3(BJ)": 2.54, "rev-vdW-DF2": 2.24, "RPBE": 2.14, "ωB97M-V": 2.56}, "agreement": "The slab's 4 methods with dispersion span 0.32 eV, or 13% of r²SCAN+rVV10's value.", "zero_point_term_to_add_eV": {"r²SCAN+rVV10": -0.14}}, {"quantity": "saddle's energy from the gas, for a later part of the step", "definition": "The energy of the saddle less that of the reactants apart. It's negative where the saddle lies below the gas's level.", "eV": {"r²SCAN+rVV10": -0.52, "HSE06-D3(BJ)": -0.73, "rev-vdW-DF2": -0.34, "RPBE": 0.59, "ωB97M-V": -0.68}, "agreement": "The slab's 4 methods with dispersion agree on the sign, and span 0.39 eV, or 75% of r²SCAN+rVV10's value. RPBE, without dispersion, has the opposite sign to r²SCAN+rVV10.", "zero_point_term_to_add_eV": {"r²SCAN+rVV10": -0.09}}, {"quantity": "reverse barrier, for a part of the step", "definition": "The energy of the saddle less that of the path's end.", "eV": {"r²SCAN+rVV10": 0.03, "HSE06-D3(BJ)": 0.02, "rev-vdW-DF2": 0.03, "RPBE": 0.01, "ωB97M-V": -0.05}, "agreement": "The slab's 4 methods with dispersion lie on both sides of zero, and span 0.08 eV.", "zero_point_term_to_add_eV": {"r²SCAN+rVV10": -0.01}}, {"quantity": "largest rise", "definition": "Each method's own largest rise from one state to a later one, between the reactants and the products, among the states that it calculated. In r²SCAN+rVV10 it's from the path's start to the products apart.", "eV": {"r²SCAN+rVV10": 2.9, "HSE06-D3(BJ)": 2.98, "rev-vdW-DF2": 2.58, "RPBE": 2.14, "ωB97M-V": 2.97}, "agreement": "The slab's 4 methods with dispersion span 0.40 eV, or 14% of r²SCAN+rVV10's value.", "zero_point_term_to_add_eV": {"r²SCAN+rVV10": -0.17}}, {"quantity": "adsorption energy", "definition": "The energy of the adsorbed complex less that of the reactants apart. It's negative where the gas binds, before it reacts. Only places near the reacting sites were searched.", "eV": {"r²SCAN+rVV10": -0.37, "HSE06-D3(BJ)": -0.51, "rev-vdW-DF2": -0.3, "RPBE": 0.28, "ωB97M-V": -0.42}, "agreement": "The slab's 4 methods with dispersion agree on the sign, and span 0.21 eV, or 57% of r²SCAN+rVV10's value. RPBE, without dispersion, has the opposite sign to r²SCAN+rVV10.", "zero_point_term_to_add_eV": {"r²SCAN+rVV10": 0.01}}, {"quantity": "reaction energy", "definition": "The energy of the products apart less that of the reactants apart. It's negative where the step releases energy. The surface after was relaxed from this path's end, and may not be in its lowest form.", "eV": {"r²SCAN+rVV10": -0.11, "HSE06-D3(BJ)": -0.29, "rev-vdW-DF2": -0.01, "RPBE": 0.52, "ωB97M-V": -0.27}, "agreement": "The slab's 4 methods with dispersion agree on the sign, and span 0.28 eV, or 255% of r²SCAN+rVV10's value. RPBE, without dispersion, has the opposite sign to r²SCAN+rVV10.", "zero_point_term_to_add_eV": {"r²SCAN+rVV10": -0.12}}, {"quantity": "reaction energy before anything leaves", "definition": "The energy of the path's end less that of the reactants apart.", "eV": {"r²SCAN+rVV10": -0.55, "HSE06-D3(BJ)": -0.75, "rev-vdW-DF2": -0.37, "RPBE": 0.58, "ωB97M-V": -0.63}, "agreement": "The slab's 4 methods with dispersion agree on the sign, and span 0.38 eV, or 69% of r²SCAN+rVV10's value. RPBE, without dispersion, has the opposite sign to r²SCAN+rVV10.", "zero_point_term_to_add_eV": {"r²SCAN+rVV10": -0.08}}, {"quantity": "desorption energy of what leaves", "definition": "The energy of the products apart less that of the path's end. It includes the surface's relaxation afterwards, and no barrier to it was searched for.", "eV": {"r²SCAN+rVV10": 0.44, "HSE06-D3(BJ)": 0.46, "rev-vdW-DF2": 0.37, "RPBE": -0.06, "ωB97M-V": 0.36}, "agreement": "The slab's 4 methods with dispersion agree on the sign, and span 0.10 eV, or 23% of r²SCAN+rVV10's value. RPBE, without dispersion, has the opposite sign to r²SCAN+rVV10.", "zero_point_term_to_add_eV": {"r²SCAN+rVV10": -0.04}}], "notes": ["No rate is given, since the barrier or the vibrations that were calculated don't support one."], "states": {"about": "All of these are r²SCAN+rVV10's, unless a key names another method. An atom's number is its place in the cell, and a bonded neighbour is any atom within about 1.3 times the sum of the covalent radii, which at a saddle can be a mere contact. Energies count from the surface before the step, with any arriving gas far away. An imaginary wavenumber is from DFT's curvature along a direction that the optimiser's model gave, so its size is a lower limit. Stiff vibrations are the harmonic ones above 1300 cm⁻¹, of the atoms around the reacting bonds alone. A slab's gap and edges are those of the whole thin slab at its k-points, surface states and underside included, so they aren't the material's own. Those points omit Γ, so they can overstate even the slab's gap, and serve only to compare states. Where a molecule has no bound empty level, its LUMO is a state of its box. The dipole is the whole cell's, and is positive where its positive end is on top.", "in_order": [{"state": "the surface before the step", "is": "a minimum", "lengths_Å": {"N119–H125": 1.02}, "stiff_vibrations_per_cm": [3512], "bonded_neighbours_Å": {"N119": "H125 1.02, Ga10 2.06, Ga7 2.06, Ga6 2.06", "H125": "N119 1.02"}, "bader_charges_e": {"N119": -1.41, "H125": 0.37}, "gap_eV": {"r²SCAN+rVV10": 2.74, "HSE06-D3(BJ)": 3.58}, "band_edges_from_the_vacuum_eV": {"r²SCAN+rVV10": {"highest_filled": -5.55, "lowest_empty": -2.81}, "HSE06-D3(BJ)": {"highest_filled": -6.02, "lowest_empty": -2.44}}, "dipole_e_Å": 1.57}, {"state": "the arriving gas", "is": "a molecule of SiH₂Cl₂", "lengths_Å": {"Si127–Cl128": 2.04}, "stiff_vibrations_per_cm": [2268, 2280], "bonded_neighbours_Å": {"Si127": "H131 1.47, H130 1.47, Cl128 2.04, Cl129 2.04", "Cl128": "Si127 2.04"}, "bader_charges_e": {"Si127": 2.91, "Cl128": -0.78}, "homo_lumo_gap_eV": {"r²SCAN+rVV10": 7.38, "HSE06-D3(BJ)": 8.03}}, {"state": "the adsorbed complex", "is": "a minimum off the path, the lowest that was found with the gas whole, which may lie at another site", "energy_eV": -0.37, "lengths_Å": {"Si127–Cl128": 2.04, "H131–Ga11": 2.64, "H131–Ga10": 2.89}, "stiff_vibrations_per_cm": [2264, 2286, 3503], "bonded_neighbours_Å": {"Ga10": "N22 1.94, N20 1.94, N24 2.03, N119 2.07", "Ga11": "N13 1.94, N21 1.94, N24 2.03, N120 2.07", "Si127": "H131 1.47, H130 1.47, Cl129 2.04, Cl128 2.04", "Cl128": "Si127 2.04", "H131": "Si127 1.47"}, "bader_charges_e": {"Ga10": 1.62, "Ga11": 1.62, "Si127": 2.9, "Cl128": -0.79, "H131": -0.69, "sum over the atoms from the gas": -0.03}, "gap_eV": {"r²SCAN+rVV10": 2.76, "HSE06-D3(BJ)": 3.6}, "dipole_e_Å": 1.53}, {"state": "the path's start", "is": "a minimum", "energy_eV": -3.0, "lengths_Å": {"Cl128–H125": 2.76, "Si127–Cl128": 3.57, "N119–H125": 1.02, "Si127–N119": 1.67}, "stiff_vibrations_per_cm": [2265, 2286, 3460], "bonded_neighbours_Å": {"N119": "H125 1.02, Si127 1.67, Ga6 1.91", "H125": "N119 1.02", "Si127": "H131 1.47, H130 1.47, N119 1.67, Cl129 2.21", "Cl128": "Ga7 2.22"}, "bader_charges_e": {"N119": -1.8, "H125": 0.4, "Si127": 2.93, "Cl128": -0.67, "sum over the atoms from the gas": 0.14}, "gap_eV": {"r²SCAN+rVV10": 3.04, "HSE06-D3(BJ)": 3.91}, "dipole_e_Å": 1.32, "other_bonds_since_the_reactants": "Ga7–Cl128 and Ga10–Cl129 formed, and Ga7–N119 and Ga10–N119 parted"}, {"state": "the saddle", "is": "a saddle", "energy_eV": -0.52, "lengths_Å": {"Cl128–H125": 1.3, "Si127–Cl128": 3.76, "N119–H125": 2.52, "Si127–N119": 1.65}, "angles_deg": {"Si127–Cl128–H125": 52, "N119–H125–Cl128": 127}, "imaginary_wavenumber_per_cm": 255, "stiff_vibrations_per_cm": [2224, 2245, 2642], "bonded_neighbours_Å": {"N119": "Si127 1.65, Ga6 2.00, Ga7 2.00", "H125": "Cl128 1.30", "Si127": "H130 1.48, H131 1.48, N119 1.65, Cl129 2.22", "Cl128": "H125 1.30"}, "bader_charges_e": {"N119": -1.95, "H125": 0.34, "Si127": 2.91, "Cl128": -0.37}, "gap_eV": {"r²SCAN+rVV10": 2.91, "HSE06-D3(BJ)": 3.78}, "dipole_e_Å": 1.37, "other_bonds_since_the_reactants": "Ga10–Cl129 formed, and Ga10–N119 parted"}, {"state": "the path's end", "is": "a minimum", "energy_eV": -0.55, "lengths_Å": {"Cl128–H125": 1.34, "Si127–Cl128": 3.73, "N119–H125": 2.94, "Si127–N119": 1.65}, "stiff_vibrations_per_cm": [2115, 2226, 2250], "bonded_neighbours_Å": {"N119": "Si127 1.65, Ga6 1.98, Ga7 1.99", "H125": "Cl128 1.34", "Si127": "H130 1.48, H131 1.48, N119 1.65, Cl129 2.23", "Cl128": "H125 1.34"}, "bader_charges_e": {"N119": -1.95, "H125": 0.34, "Si127": 2.91, "Cl128": -0.43}, "gap_eV": {"r²SCAN+rVV10": 2.9, "HSE06-D3(BJ)": 3.77}, "dipole_e_Å": 1.33, "other_bonds_since_the_reactants": "Ga10–Cl129 formed, and Ga10–N119 parted"}, {"state": "the surface after the step", "is": "a minimum", "lengths_Å": {"Si127–N119": 1.65}, "stiff_vibrations_per_cm": [2225, 2229], "bonded_neighbours_Å": {"N119": "Si127 1.65, Ga7 1.99, Ga6 1.99", "Si127": "H131 1.48, H130 1.48, N119 1.65, Cl129 2.23"}, "bader_charges_e": {"N119": -1.96, "Si127": 2.92}, "gap_eV": {"r²SCAN+rVV10": 2.87, "HSE06-D3(BJ)": 3.73}, "band_edges_from_the_vacuum_eV": {"r²SCAN+rVV10": {"highest_filled": -5.77, "lowest_empty": -2.9}, "HSE06-D3(BJ)": {"highest_filled": -6.25, "lowest_empty": -2.52}}, "dipole_e_Å": 1.44, "other_bonds_since_the_reactants": "Ga10–Cl129 formed, and Ga10–N119 parted"}, {"state": "the leaving gas", "is": "a molecule of HCl", "lengths_Å": {"Cl128–H125": 1.28}, "stiff_vibrations_per_cm": [2968], "bonded_neighbours_Å": {"H125": "Cl128 1.28", "Cl128": "H125 1.28"}, "bader_charges_e": {"H125": 0.29, "Cl128": -0.29}, "homo_lumo_gap_eV": {"r²SCAN+rVV10": 7.77, "HSE06-D3(BJ)": 8.29}}]}, "structures": {"about": "Positions in Å of the reacting groups and the atoms that hold them, with the vacuum along +z. The slab is periodic in its plane, so two bonded atoms may be printed a cell apart. The minima and saddles are r²SCAN+rVV10's.", "the path's start": "Ga6 3.68 3.16 16.50; Ga7 0.86 4.75 16.45; Ga10 3.69 6.37 16.32; N119 3.53 3.24 18.40; H125 2.58 2.92 18.62; Si127 3.99 4.37 19.53; Cl128 0.56 4.80 18.65; Cl129 3.86 6.43 18.76; H130 3.10 4.44 20.71; H131 5.41 4.36 19.92", "the saddle": "Ga6 3.50 3.26 16.50; Ga7 1.07 4.67 16.49; Ga10 3.70 6.40 16.31; N119 2.40 4.15 17.90; H125 0.37 3.07 18.93; Si127 2.90 4.88 19.30; Cl128 -0.65 3.67 19.48; Cl129 3.94 6.77 18.74; H130 1.88 5.43 20.21; H131 3.99 4.21 20.04", "the path's end": "Ga6 3.52 3.27 16.49; Ga7 1.07 4.67 16.50; Ga10 3.69 6.39 16.33; N119 2.44 4.18 17.88; H125 0.20 2.49 18.73; Si127 2.86 4.90 19.30; Cl128 -0.54 3.38 19.41; Cl129 3.94 6.78 18.75; H130 1.80 5.48 20.14; H131 3.91 4.23 20.11"}, "notes_on_the_results": {"doubts": ["At the path's start Si127–Cl128 parted already. No saddle was located for that, and one may lie higher.", "At the saddle none of the step's own bonds is clearly forming or breaking: each is either well beyond a bond's length or little changed by the unstable mode, in which H125 moves most. So it's either a very loose saddle or that of another motion on the way, such as a group's turning. Values that rest on it are this path's, and a better path may lie lower.", "The barrier counts from a well 2.64 eV below the whole adsorbed gas, in which a ligand has passed to the surface (Ga7–Cl128 formed). It isn't that of a direct exchange."]}, "run_times": ["relaxations with the learned potential PET-MAD and D3(BJ) (126 atoms): 47 s on 8 vCPUs (AMD EPYC).", "search for the step's paths with the learned potential PET-MAD and D3(BJ) (131 atoms): 2,501 s on 16 vCPUs (Intel Xeon).", "r²SCAN+rVV10 relaxation in our DFT code, with the learned potential PET-MAD choosing the steps, 5 runs (126 to 131 atoms): 64 to 271 s each on 16 vCPUs (AMD EPYC, Intel Xeon).", "r²SCAN+rVV10 single point in our DFT code, with a search for lower electronic states, 8 runs (126 to 131 atoms): 110 to 390 s each on 16 vCPUs (AMD EPYC, Intel Xeon).", "r²SCAN+rVV10 relaxation of a molecule in our DFT code, with the learned potential PET-MAD choosing the steps, 2 runs (2 to 5 atoms): 52 to 145 s each on 8 vCPUs (Intel Xeon).", "r²SCAN+rVV10 single point of a molecule in our DFT code, with a search for lower electronic states, 2 runs (2 to 5 atoms): 51 to 145 s each on 8 vCPUs (Intel Xeon).", "r²SCAN+rVV10 search for saddles and their ends in our DFT code, with the learned potential PET-MAD choosing the steps, 3 runs (131 atoms): 1,960 to 3,804 s each on 16 vCPUs (AMD EPYC, Intel Xeon).", "rev-vdW-DF2 single point of a molecule in our DFT code, with a search for lower electronic states, 2 runs (2 to 5 atoms): 13 to 22 s each on 8 vCPUs (AMD EPYC).", "RPBE single point of a molecule in our DFT code, with a search for lower electronic states, 2 runs (2 to 5 atoms): 10 to 13 s each on 8 vCPUs (AMD EPYC).", "HSE06-D3(BJ) single point of a molecule in our DFT code, with a search for lower electronic states, 2 runs (2 to 5 atoms): 21 to 30 s each on 8 vCPUs (AMD EPYC).", "ωB97M-V single point of a molecule in our DFT code, with a search for lower electronic states, 2 runs (2 to 5 atoms): 44 to 64 s each on 8 vCPUs (AMD EPYC).", "rev-vdW-DF2 single point in our DFT code, with a search for lower electronic states, 2 runs (126 to 131 atoms): 88 to 607 s each on 16 vCPUs (AMD EPYC, Intel Xeon).", "RPBE single point in our DFT code, with a search for lower electronic states, 2 runs (126 to 131 atoms): 124 to 125 s each on 16 vCPUs (AMD EPYC).", "HSE06-D3(BJ) single point in our DFT code, with a search for lower electronic states (126 atoms): 30 s on one H200.", "ωB97M-V single point in our DFT code, with a search for lower electronic states (126 atoms): 78 s on one H200.", "rev-vdW-DF2 single points on 4 structures in our DFT code, with a search for lower electronic states (131 atoms): 1,736 s on 16 vCPUs (Intel Xeon).", "RPBE single points on 4 structures in our DFT code, with a search for lower electronic states (131 atoms): 576 s on 16 vCPUs (Intel Xeon).", "HSE06-D3(BJ) single points on 4 structures in our DFT code, with a search for lower electronic states (131 atoms): 108 s on one H100.", "ωB97M-V single points on 4 structures in our DFT code, with a search for lower electronic states (131 atoms): 323 s on one H100.", "r²SCAN+rVV10 force constants by finite differences in our DFT code, 6 runs (126 to 131 atoms): 408 to 4,811 s each on 16 vCPUs (AMD EPYC, Intel Xeon, Intel Xeon 6975P-C).", "r²SCAN+rVV10 force constants by finite differences in our DFT code, 2 runs (2 to 5 atoms): 39 to 119 s each on 8 vCPUs (AMD EPYC, AMD EPYC 9755).", "HSE06-D3(BJ) single point in our DFT code, with a search for lower electronic states (131 atoms): 33 s on one H100.", "ωB97M-V single point in our DFT code, with a search for lower electronic states (131 atoms): 68 s on one H100."]}